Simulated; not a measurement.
{"series": "AlN with 4 X on cation sites and 4 Si on cation sites, in a cell of 48 formula units, as a film at 0% strain", "what_changes": "the element X", "about": "These values are gathered from the members' own records, and the series may have further members that aren't given here. A pair of members is compared in the methods that have both. The methods disagree on it if two put it in opposite orders, each by more than any stated margin, and it's otherwise too close to tell if one is within that margin. Signs are counted likewise. A percentage is null where the mean size is within the margin. Agreement between methods doesn't show that they're right.", "quantities": [{"quantity": "the wurtzite phase's gap, in eV", "methods_and_checks": ["DFT, from structures that the learned potential PET-MAD proposed. Each semilocal functional has its own relaxations, and any other method is a single point on those of r²SCAN+rVV10. A film is a bulk cell, strained from its own composition's stress-free wurtzite phase. The gap counts a defect's level. The nearest checks against measurements follow. The HSE06 gap, against AlScN, AlBN, AlYN and ZnMgO films: 12% off on 13 values (mark 10%); the changes are 39% off; 7 of 8 go the right way. This missed our marks."], "members": [{"member": "Mg", "r²SCAN+rVV10": 4.18, "r²SCAN": 4.19, "PBEsol": 3.47, "LDA": 3.72, "HSE06": 4.96}, {"member": "Ca", "r²SCAN+rVV10": 3.6, "r²SCAN": 3.6, "PBEsol": 2.96, "LDA": 3.19, "HSE06": 4.39}, {"member": "Zn", "r²SCAN+rVV10": 3.85, "r²SCAN": 3.86, "PBEsol": 3.2, "LDA": 3.44, "HSE06": 4.69}], "agreement": {"margin": 0.03, "all methods": {"on_each_member's_sign": {"agree": 3, "disagree": 0}, "on_each_pair's_order": {"agree": 3, "disagree": 0}}, "r²SCAN against r²SCAN+rVV10": {"on_each_member's_sign": {"agree": 3, "disagree": 0}, "on_each_pair's_order": {"agree": 3, "disagree": 0}, "mean_difference": 0.00667, "mean_absolute_difference_as_percent_of_the_mean_size": 0.2, "mean_absolute_difference_in_changes_between_members_as_percent_of_their_mean_size": 1.7}, "PBEsol against r²SCAN+rVV10": {"on_each_member's_sign": {"agree": 3, "disagree": 0}, "on_each_pair's_order": {"agree": 3, "disagree": 0}, "mean_difference": -0.667, "mean_absolute_difference_as_percent_of_the_mean_size": 17.2, "mean_absolute_difference_in_changes_between_members_as_percent_of_their_mean_size": 12.1}, "LDA against r²SCAN+rVV10": {"on_each_member's_sign": {"agree": 3, "disagree": 0}, "on_each_pair's_order": {"agree": 3, "disagree": 0}, "mean_difference": -0.427, "mean_absolute_difference_as_percent_of_the_mean_size": 11.0, "mean_absolute_difference_in_changes_between_members_as_percent_of_their_mean_size": 8.6}, "HSE06 against r²SCAN+rVV10": {"on_each_member's_sign": {"agree": 3, "disagree": 0}, "on_each_pair's_order": {"agree": 3, "disagree": 0}, "mean_difference": 0.803, "mean_absolute_difference_as_percent_of_the_mean_size": 20.7, "mean_absolute_difference_in_changes_between_members_as_percent_of_their_mean_size": 10.3}}}, {"quantity": "the barrier to uniform reversal by the layered hexagonal structure, in meV per formula unit", "methods_and_checks": ["DFT, from structures that the learned potential PET-MAD proposed. Each semilocal functional has its own relaxations, and any other method is a single point on those of r²SCAN+rVV10. A film is a bulk cell, strained from its own composition's stress-free wurtzite phase. A barrier is its top over the starting state, so it leaves out the larger climb from any lower structure on the way. Barriers have no measured values. The nearest checks against measurements follow, for r²SCAN+rVV10. The steepest slope of a uniform reversal's energy against its polarisation, in stress-free cells, against alloy films' coercive fields: 4.0 times as large on 9 values (mark 50%). This missed our marks. In clamped AlScN it's 6 times. Films switch by nuclei and moving walls. That slope's relative changes, against those of coercive fields: the changes are 39% off; 12 of 14 go the right way. This met our marks."], "members": [{"member": "Mg", "r²SCAN+rVV10": 420.5, "r²SCAN": 426.4, "PBEsol": 382.4, "LDA": 387.6, "HSE06": 417.6}, {"member": "Ca", "r²SCAN+rVV10": 467.1, "r²SCAN": 472.0, "PBEsol": 419.3, "LDA": 426.0, "HSE06": 463.8}, {"member": "Zn", "r²SCAN+rVV10": 456.0, "r²SCAN": 460.1, "PBEsol": 415.5, "LDA": 424.8, "HSE06": 454.4}], "agreement": {"margin": 2.0, "all methods": {"on_each_member's_sign": {"agree": 3, "disagree": 0}, "on_each_pair's_order": {"agree": 2, "disagree": 0, "too_close_to_tell": 1}}, "r²SCAN against r²SCAN+rVV10": {"on_each_member's_sign": {"agree": 3, "disagree": 0}, "on_each_pair's_order": {"agree": 3, "disagree": 0}, "mean_difference": 4.97, "mean_absolute_difference_as_percent_of_the_mean_size": 1.1, "mean_absolute_difference_in_changes_between_members_as_percent_of_their_mean_size": 3.9}, "PBEsol against r²SCAN+rVV10": {"on_each_member's_sign": {"agree": 3, "disagree": 0}, "on_each_pair's_order": {"agree": 3, "disagree": 0}, "mean_difference": -42.1, "mean_absolute_difference_as_percent_of_the_mean_size": 9.4, "mean_absolute_difference_in_changes_between_members_as_percent_of_their_mean_size": 20.8}, "LDA against r²SCAN+rVV10": {"on_each_member's_sign": {"agree": 3, "disagree": 0}, "on_each_pair's_order": {"agree": 2, "disagree": 0, "too_close_to_tell": 1}, "mean_difference": -35.1, "mean_absolute_difference_as_percent_of_the_mean_size": 7.8, "mean_absolute_difference_in_changes_between_members_as_percent_of_their_mean_size": 21.2}, "HSE06 against r²SCAN+rVV10": {"on_each_member's_sign": {"agree": 3, "disagree": 0}, "on_each_pair's_order": {"agree": 3, "disagree": 0}, "mean_difference": -2.6, "mean_absolute_difference_as_percent_of_the_mean_size": 0.6, "mean_absolute_difference_in_changes_between_members_as_percent_of_their_mean_size": 3.6}}}, {"quantity": "the barrier on the lowest free path found, in meV per formula unit", "methods_and_checks": ["DFT, from structures that the learned potential PET-MAD proposed. Each semilocal functional has its own relaxations, and any other method is a single point on those of r²SCAN+rVV10. A film is a bulk cell, strained from its own composition's stress-free wurtzite phase. A barrier is its top over the starting state, so it leaves out the larger climb from any lower structure on the way. On a free path the rows of atoms needn't reverse in step, so its barrier depends on the cell's size. The main method is r²SCAN+rVV10. The other methods have only the saddle that is highest in the main one. Barriers have no measured values. The nearest checks against measurements follow, for r²SCAN+rVV10. The steepest slope of a uniform reversal's energy against its polarisation, in stress-free cells, against alloy films' coercive fields: 4.0 times as large on 9 values (mark 50%). This missed our marks. In clamped AlScN it's 6 times. Films switch by nuclei and moving walls. That slope's relative changes, against those of coercive fields: the changes are 39% off; 12 of 14 go the right way. This met our marks."], "members": [{"member": "Mg", "r²SCAN+rVV10": 83.1, "r²SCAN": 79.6, "PBEsol": 81.2, "LDA": 84.4, "HSE06": 80.1}, {"member": "Ca", "r²SCAN+rVV10": 80.4, "r²SCAN": 77.3, "PBEsol": 76.6, "LDA": 79.6, "HSE06": 76.9}, {"member": "Zn", "r²SCAN+rVV10": 90.7, "r²SCAN": 87.0, "PBEsol": 87.4, "LDA": 91.2, "HSE06": 87.3}], "agreement": {"margin": 2.0, "all methods": {"on_each_member's_sign": {"agree": 3, "disagree": 0}, "on_each_pair's_order": {"agree": 3, "disagree": 0}}, "r²SCAN against r²SCAN+rVV10": {"on_each_member's_sign": {"agree": 3, "disagree": 0}, "on_each_pair's_order": {"agree": 3, "disagree": 0}, "mean_difference": -3.43, "mean_absolute_difference_as_percent_of_the_mean_size": 4.1, "mean_absolute_difference_in_changes_between_members_as_percent_of_their_mean_size": 5.8}, "PBEsol against r²SCAN+rVV10": {"on_each_member's_sign": {"agree": 3, "disagree": 0}, "on_each_pair's_order": {"agree": 3, "disagree": 0}, "mean_difference": -3.0, "mean_absolute_difference_as_percent_of_the_mean_size": 3.5, "mean_absolute_difference_in_changes_between_members_as_percent_of_their_mean_size": 18.4}, "LDA against r²SCAN+rVV10": {"on_each_member's_sign": {"agree": 3, "disagree": 0}, "on_each_pair's_order": {"agree": 3, "disagree": 0}, "mean_difference": 0.333, "mean_absolute_difference_as_percent_of_the_mean_size": 1.0, "mean_absolute_difference_in_changes_between_members_as_percent_of_their_mean_size": 20.4}, "HSE06 against r²SCAN+rVV10": {"on_each_member's_sign": {"agree": 3, "disagree": 0}, "on_each_pair's_order": {"agree": 3, "disagree": 0}, "mean_difference": -3.3, "mean_absolute_difference_as_percent_of_the_mean_size": 3.9, "mean_absolute_difference_in_changes_between_members_as_percent_of_their_mean_size": 4.9}}}, {"quantity": "the polarisation that reverses by the layered hexagonal structure, in μC/cm²", "methods_and_checks": ["DFT, from structures that the learned potential PET-MAD proposed. Each semilocal functional has its own relaxations, and any other method is a single point on those of r²SCAN+rVV10. A film is a bulk cell, strained from its own composition's stress-free wurtzite phase. The nearest checks against measurements follow, for r²SCAN+rVV10. The polarisation, against the remanent one of AlScN, AlBN, AlYN, AlGdN, GaScN and ZnMgO films: 7% off on 15 values (mark 10%); the changes are 37% off; 6 of 6 go the right way. This met our marks."], "members": [{"member": "Mg", "r²SCAN+rVV10": 135.2, "r²SCAN": 135.0, "PBEsol": 134.0, "LDA": 136.2}, {"member": "Ca", "r²SCAN+rVV10": 132.8, "r²SCAN": 132.5, "PBEsol": 131.7, "LDA": 133.8}, {"member": "Zn", "r²SCAN+rVV10": 136.5, "r²SCAN": 136.2, "PBEsol": 135.5, "LDA": 137.7}], "agreement": {"margin": 0.3, "all methods": {"on_each_member's_sign": {"agree": 3, "disagree": 0}, "on_each_pair's_order": {"agree": 3, "disagree": 0}}, "r²SCAN against r²SCAN+rVV10": {"on_each_member's_sign": {"agree": 3, "disagree": 0}, "on_each_pair's_order": {"agree": 3, "disagree": 0}, "mean_difference": -0.267, "mean_absolute_difference_as_percent_of_the_mean_size": 0.2, "mean_absolute_difference_in_changes_between_members_as_percent_of_their_mean_size": 2.7}, "PBEsol against r²SCAN+rVV10": {"on_each_member's_sign": {"agree": 3, "disagree": 0}, "on_each_pair's_order": {"agree": 3, "disagree": 0}, "mean_difference": -1.1, "mean_absolute_difference_as_percent_of_the_mean_size": 0.8, "mean_absolute_difference_in_changes_between_members_as_percent_of_their_mean_size": 5.4}, "LDA against r²SCAN+rVV10": {"on_each_member's_sign": {"agree": 3, "disagree": 0}, "on_each_pair's_order": {"agree": 3, "disagree": 0}, "mean_difference": 1.07, "mean_absolute_difference_as_percent_of_the_mean_size": 0.8, "mean_absolute_difference_in_changes_between_members_as_percent_of_their_mean_size": 5.4}}}]}